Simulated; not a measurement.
{"formula": "Er3Ni6Si2", "space_group": "Im-3m", "property": "optical response and colour of a metal", "method": {"name": "r²SCAN", "program": "our DFT code", "known_error": "In our tests on 21 metals, its reflectance near 633 nm missed the measured one by 4 percentage points in the median, but by 19 to 28 in copper, TiN and AuAl₂, and in an earlier test by 38 in VN."}, "notes": ["The spectrum is that of independent particles, without local fields or spin–orbit coupling. The free electrons' damping isn't calculated, but taken as 0.1 eV. The transitions between bands are smeared by 0.1 eV, and their lifetimes, which would smooth peaks and dips, are left out.", "A reflectance is a flat surface's at normal incidence, and the colour is that of its mirror reflection in daylight. They and ε are means over polarisations. The film is free-standing and has that mean ε, and the sunlight is AM1.5G. The sphere is far smaller than the wavelength, and a value for a range is a mean over photon energy. The dip is the lowest clear local minimum from 390 to 750 nm, and its place is only rough.", "The 4f electrons of Er are held in the core, so every transition from or to them is missing.", "The lowest plasmon is taken as the first energy at which ε₁ rises through zero with an ε₂ under 2, or under 5 if that zero is sharp. The strongest peak of energy loss can lie far higher. Over 8 eV ε₁ often grazes zero, so the plasmon can be many eV wide, and another zero could have counted. Its energy hasn't been tested against measurement.", "The remaining notes are on the crystal's structure and ground state.", "Er is calculated as trivalent, with its 4f electrons held in the core, so their moment and levels are left out. Its PAW file is pslibrary's, regenerated with an added f projector that was set by agreement with VASP."], "values": {"unscreened_plasma_energy_of_free_electrons_eV": 1.56, "lowest_plasmon_eV": 15.86, "interband_onset_eV": null, "reflectance_percent": {"450 nm": 50, "550 nm": 67, "633 nm": 69, "650 nm": 70}, "permittivity_at_633_nm": {"ε1": -13, "ε2": 29}, "dip_in_reflectance": {"wavelength_nm": 420, "reflectance_percent": 42}, "interband_ε2": {"0.5 eV": 88, "0.75 eV": 62, "1 eV": 28, "1.25 eV": 21, "1.5 eV": 33, "2 eV": 27, "3 eV": 10, "5 eV": 7.3}, "plasmonic_quality_−ε1/ε2_at_633_nm": 0.45, "colour_CIELAB": {"L*": 85, "a*": -5, "b*": 13, "C*": 14}, "sunlight_absorbed_by_an_opaque_piece_percent": 40, "daylight_through_a_10_nm_film_percent": 20, "absorption_of_a_small_sphere_in_water_um2_per_um3": {"400 to 700 nm": 18, "700 to 1350 nm": 3.7}, "mean_interband_ε2_from_800_to_2500_nm": 43}, "structure": {"cell": {"a": 8.65}, "sites": [["Er", "12e", 0.2874, 0, 0], ["Ni", "24h", 0, 0.3304, 0.3304], ["Si", "8c", 0.25, 0.25, 0.25]], "relaxed_in": "r²SCAN", "starting_structure": "a calculated one from the Materials Project"}, "ground_state": {"method": "r²SCAN", "program": "our DFT code", "energy_above_hull_meV_per_atom": 0, "magnetic_order_without_4f_moments": "none"}, "notes_on_the_results": {"notes": ["The mean ε₁ first rises through zero at 1.05 eV, but with an ε₂ of 26 that is too damped to count as a plasmon. The lowest zero that is sharp, or has little loss, is the plasmon at 15.86 eV.", "Up to 8 eV, the mean ε₂ of the transitions between bands has local peaks of 49 at 1.7 eV and 11 at 3.2 eV. It is already over 1 at 0.3 eV, the lowest energy that is looked at, so no onset is given. A clear window, in which it stays under 1 just above the plasmon, is looked for only where the plasmon lies under 5 eV.", "Between 0.5 and 5 eV, a small sphere of it in water absorbs with its most prominent peak at 4.62 eV, where its cross-section for each volume is 70 μm² per μm³ and ε is −1.2 + 6.2i. The sphere's plasmon needs ε₁ near −3.5 and a small ε₂."]}, "run_times": {"this_property": ["Our DFT code, r²SCAN single point with independent-particle optics (22 atoms, 6×6×6 k-mesh, 339 bands, k·p interpolation between the k-points): 3.9 min on 4 vCPUs (AMD EPYC)."]}}